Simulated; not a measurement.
{"material": "amorphous Sb₃₉Ge₂₈Se₃₃", "nominal_atomic_percent": {"Ge": 28.0, "Sb": 39.0, "Se": 33.0}, "how_its_cells_were_made": "A learned potential (a NEP) cooled 6 melts of about 100 atoms (starting temperature 1200 K) at 0.7 K/ps, under 0.3 GPa, and another, PET-MAD, annealed them. VASP, in r²SCAN+rVV10 without spin, then relaxed each glass's atoms and volume at 0 K. The melts were cooled under a load, which was chosen to bring six trial glasses near their measured densities. So fast a quench leaves more disorder than a real glass has, and the composition may really crystallise or unmix.", "cell": "Number 4 of 6. One cell's values scatter about the glass's.", "atoms_in_the_cell": {"Ge": 29, "Sb": 40, "Se": 34}, "structure": {"method": "A learned potential's quench, last relaxed in r²SCAN+rVV10 by our DFT code.", "cubic_cell_side_angstrom": 14.334, "positions_angstrom": {"Ge": [[2.48, 5.33, 2.32], [11.96, 8.96, 9.31], [10.88, 7.26, 1.24], [1.42, 12.2, 5.07], [10.02, 0.39, 5.75], [11.2, 12.72, 0.83], [2.82, 10.14, 5.32], [1.82, 10.12, 9.53], [5.65, 9.32, 8.48], [2.58, 1.84, 12.65], [8.9, 10.55, 3.78], [0.32, 0.29, 2.78], [7.57, 0.09, 5.61], [10.68, 0.72, 14.08], [6.77, 9.54, 0.88], [3.67, 6.03, 4.41], [13.87, 0.09, 11.11], [5.57, 3.38, 5.77], [0.32, 0.89, 6.95], [9.34, 12.88, 11.2], [4.96, 2.86, 0.93], [13.98, 8.59, 0.4], [3.11, 8.11, 10.7], [1.95, 0.34, 10.78], [2.03, 7.77, 5.21], [7.87, 1.33, 9.87], [9.86, 6.05, 8.93], [6.76, 10.71, 5.03], [8.93, 3.35, 2.07]], "Sb": [[13.8, 13.25, 13.49], [2.43, 1.53, 8.46], [13.26, 12.19, 9.8], [6.62, 7.77, 13.19], [9.58, 9.22, 7.66], [12.97, 2.82, 7.68], [11.67, 12.98, 4.42], [8.53, 9.16, 11.52], [13.67, 12.79, 6.61], [13.96, 9.37, 7.54], [10.55, 12.3, 8.84], [9.41, 4.55, 12.84], [11.35, 3.65, 3.44], [3.02, 12.2, 11.1], [10.49, 7.24, 12.52], [1.97, 11.77, 13.8], [0.59, 1.28, 0.21], [4.23, 13.81, 7.62], [1.65, 6.3, 12.23], [6.76, 12.12, 0.04], [0.38, 4.19, 9.76], [12.73, 2.55, 11.06], [3.0, 4.03, 11.15], [12.49, 2.81, 13.98], [12.12, 6.47, 10.28], [14.18, 5.37, 2.69], [13.91, 7.86, 4.09], [3.44, 13.97, 4.86], [7.14, 4.72, 11.02], [13.1, 6.63, 6.6], [3.36, 6.75, 0.25], [1.49, 1.83, 4.7], [12.13, 10.32, 11.71], [6.34, 6.24, 3.92], [9.4, 11.42, 13.45], [4.8, 0.69, 13.64], [6.44, 3.21, 3.18], [4.62, 11.24, 3.54], [5.82, 11.28, 11.66], [6.26, 1.46, 7.48]], "Se": [[8.66, 8.73, 2.21], [3.31, 13.57, 0.91], [9.19, 12.61, 2.64], [1.67, 8.78, 1.52], [4.39, 9.14, 12.64], [10.79, 6.18, 3.61], [3.37, 4.31, 6.07], [7.14, 13.27, 10.24], [10.06, 6.84, 6.66], [4.62, 7.14, 9.18], [12.28, 0.68, 2.81], [2.82, 2.98, 2.01], [7.07, 5.17, 6.14], [6.17, 2.32, 11.29], [4.96, 8.91, 2.31], [1.36, 7.23, 7.53], [8.0, 7.45, 9.45], [13.37, 6.24, 0.33], [0.52, 12.2, 2.82], [0.08, 9.31, 12.44], [12.1, 9.58, 1.35], [6.55, 8.64, 6.17], [9.97, 2.8, 5.54], [13.67, 4.01, 5.45], [3.52, 10.55, 7.66], [8.52, 5.41, 0.79], [10.07, 0.76, 11.7], [6.66, 0.38, 3.46], [5.06, 4.66, 13.74], [10.53, 0.47, 8.12], [10.73, 10.12, 5.27], [7.24, 12.28, 6.73], [9.01, 3.84, 9.29], [8.55, 1.7, 0.38]]}}, "density": {"method": "The volume that VASP's r²SCAN+rVV10 gave after the learned potential's quench.", "known_error": "It was about 4% under the measured density in 32 chalcogenide glasses and films.", "g_per_cm3": 5.45}, "thermal_conductivity": {"method": "Calculated by the harmonic theory of Allen and Feldman, in r²SCAN+rVV10 without spin, by our plane-wave PAW DFT code. That relaxed the cell's atoms again at its volume, to 0.003 eV/Å, and found its force constants by perturbation theory, at 300 eV and Γ. They were interpolated to 4×4×4 wavevectors, with the long-ranged forces of the Born charges. A mode's diffusivity sums its couplings to the others by the heat flux, and we gave that sum's delta function a Gaussian's standard deviation of 0.36 meV, which is four spacings of the lower half of the modes. The modes have Bose–Einstein statistics, and the structure is frozen at every temperature. Anharmonicity, the long free paths of sound waves, any electrons' heat and a film's interfaces are left out.", "known_error": "It usually reads low, and it failed its check on changes. For about 35 chalcogenide glasses and films at room temperature, it gave a median of about 0.75 of the measured value, and 0.6 to 1.15 for eight in ten. Most bulk selenides read about 0.7, as did Ge₂Sb₂Te₅, the best-measured film, while one laboratory's films and two Te-rich glasses mostly read high. It followed the changes among bulk Ge–Ga–Se glasses, but among like tellurides it did worse than assuming none. Other temperatures are unchecked, and many such glasses soften or crystallise below 600 K.", "at_300_k_w_per_m_k": 0.192, "along_x_y_and_z_at_300_k_w_per_m_k": [0.184, 0.189, 0.201], "by_temperature_w_per_m_k": {"100 K": 0.176, "150 K": 0.185, "200 K": 0.189, "250 K": 0.191, "300 K": 0.192, "400 K": 0.193, "500 K": 0.193, "600 K": 0.193}}, "dielectric_response": {"method": "Perturbation theory in r²SCAN+rVV10 by our DFT code, on one shifted k-point, with the ions' part from the harmonic modes at Γ. One soft mode can dominate that part in a cell.", "known_error": "These weren't checked against measurements, and defect levels in a quenched cell's gap can inflate them. In 99 chalcogenide cells the electronic constant was a median 6% above that of a method in VASP, and the static one 9%. In this cell, the program warned that the k-points may be too few for this response.", "electronic_dielectric_constant": 23.5, "static_dielectric_constant": 47.0, "mean_born_charges_e": {"Ge": 1.72, "Sb": 0.98, "Se": -2.62}}, "run_times": ["r²SCAN+rVV10 relaxation, perturbation theory with a field and Allen–Feldman sums in our DFT code (103 atoms): 1,036 s on 16 vCPUs (AMD EPYC)."]}